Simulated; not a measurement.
{"what": "the Sn 3d and O 1s XPS lines at a defect", "defect": "Sn in place of In", "passivant": "H", "place": "6.6 Å into the amorphous In₃GaZn₂O₈ from interface 1, amorphous In₃GaZn₂O₈ under amorphous Al₂O₃", "stack": "amorphous Al₂O₃ on amorphous In₃GaZn₂O₈", "model": "The clean cell has 270 atoms and is 11.0 × 11.0 Å in the plane. It repeats 15 Å of amorphous In₃GaZn₂O₈ and 12 Å of amorphous Al₂O₃, with no vacuum. The periodic stack has 15 Å of amorphous In₃GaZn₂O₈ and 12 Å of amorphous Al₂O₃, with two abrupt interfaces and no hydrogen. Both glasses were melted and quenched together, with walls to keep their cations from mixing, on the learned potential NEP89, and then annealed on the learned potential PET-MAD, while a restraint kept the layers from polarising along the normal. This one was chosen from 8 that r²SCAN relaxed, by their energies, gaps, built-in fields and odd coordinations. It was quenched as InGaZnO₄, and In then replaced half of the Ga, evenly in depth and on the sites with more neighbours. r²SCAN aged it by keeping whichever of 882 local disturbances lowered it, and relaxed its atoms and its period at a fixed area. The glass rearranged on that replacement, with atoms moving by up to 2.1 Å, so a site may have other neighbours than in the InGaZnO₄ stack. It is one model of many possible local structures.", "method": "XPS binding energies by ΔSCF in VASP 6.6.1, with plane waves to 420 eV and PAW potentials, in the screened hybrid HSE06, the meta-GGA r²SCAN and the GGA PBEsol, each self-consistent. A binding energy is the total energy with one core electron taken from one atom, less the ground state's, with the atoms held. The valence electrons relax about the hole. The hole is spherical and has no spin, and the other core electrons are frozen, so there are no multiplets, spin–orbit splittings, satellites or widths. The structures were relaxed beforehand in our DFT code's HSE06. The runs have the one k-point (¼, ¼, ¼). The electron leaves the cell, and the hole's periodic images are removed by this study's own solution of Komsa and Pasquarello's model, with the layers' calculated optical permittivities. That leaves a lone hole at its nearest interface, with the thick layer on each side going on for ever, and with any layer of under 8.5 Å between them as it is. No layer has free carriers. The defect has the lowest form that a search found near its site, from starts that were built by rule or proposed by learned potentials. It's named as it was built, and its bonds show what it became. Only a few of the added and near atoms have a hole. Most near ones were picked for a bond to an added atom or for the largest change of their potential in our DFT code, so they aren't typical. Each charge has the spin that a search for lower electronic states found in our DFT code, and keeps it with the hole. Of the charges that stayed at the defect, those given are up to three that HSE06 has lowest as the Fermi level crosses the upper half of the gap of amorphous In₃GaZn₂O₈, with the one at its top, and the neutral one of a bare O vacancy. None under −4 was tried, and those over +4 only for some impurities and added protons. The defect's own images are removed by that model too, with static permittivities, and its cell is lined up with the clean stack at the far atoms. The PAW files are Al_GW, Ga_d, H, In_d, O, Sn_d and Zn. VASP's warning from BRMIX comes once, as a charged cell's run starts from neutral atoms' densities, and is harmless there. Where mixing didn't settle, a run went on by direct minimisation, and any error from FEXCP is that first try's.", "known_errors": "Against measurements, this study's HSE06 values (r²SCAN's at metals) were off on average by 0.32 eV (28.4%) in 55 shifts of atoms at interfaces or defects (with the right sign in 50 of the 51 of 0.3 eV or more), 0.33 eV (12.1%) in 16 shifts between layers (with the right sign in 16 of the 16 of 0.3 eV or more) and 0.42 eV (42% of a typical shift of 1 eV) in 38 lines counted from another element's or from a metal's Fermi level. Our marks are 25% with nine right signs in ten for each of the first two groups, and 0.5 eV for the third. By those, the first misses. Without GeO₂'s values, whose miss led us to change Ge's PAW file, the first group was 0.29 eV (26.6%) off, and the first misses. 49 more measured values have no calculated one. A measured peak's assignment to a bonding is itself often inferred, and some were measured on another shell, as Ga's and Ge's 3d. Of the shifts in the first two groups, O's 12 were 0.50 eV (32.1%) off. As a test of the frozen core, HSE06's shifts between gas molecules were set against all-electron ΔSCF in PySCF: Sn 3d was, in one shift, 0.13 eV (4%) too large; O 1s was, on average over 15 shifts, 0.02 eV (1%) off. In r²SCAN, a cell of twice the area moved six shifts in three clean stacks by up to 0.04 eV (4% of a shift of 1 eV), and a 4 × 4 mesh of k-points by up to 0.01. A shift between two layers includes this model's interface dipole. Its error can only be judged from the band offsets, which have the functional's own error too. Over this study's defects the size checks average 0.02, 0.03 and 0.07 eV at charges 0, ±1 and ±2 (about 9, 3 and 6% of the initial-state changes), though far-reaching forms have none. At ±3 and ±4, where few have one, the correction for the defect's images averages 0.4 eV (25%). No higher charge has one, so those are the least sure. ", "conventions": "A shift is positive where the binding energy is higher, and counts from a layer's mean line in the clean stack: O 1s from that of the amorphous In₃GaZn₂O₈ and O 1s from that of the amorphous Al₂O₃. A mean line is that of the layer's regular inner atoms, with their mean initial state and the mean screening of up to three of them. A shift's initial-state part is that of the core's Kohn–Sham level in the ground state, and its final-state part is the rest, which comes from how the hole is screened. Where both layers have an element, each atom's shift counts from the layer in which it lies. No shift between the two layers is given, since this model's interface dipole is probably far from a real stack's. Each binding energy is calculated as a difference from the same line in a gas, and put on an absolute scale by the measured Sn 3d₅/₂ at 492.74 eV in SnH₄ (as given in Avanzino and Jolly, Lawrence Berkeley Laboratory report LBL-3932, 1975, on an old scale that is probably about 0.2 eV low) and O 1s at 539.9 eV in H₂O (as given in Huang, J. Chem. Theory Comput., 20, 7990, 2024). A shift uses no measured value. The valence edge of amorphous In₃GaZn₂O₈ is its bulk's, at the layer's middle in the clean stack, in each functional's own bands, and a crystal's includes spin–orbit coupling. Its distance from this cell's last filled level is our DFT code's, with r²SCAN's for PBEsol. A measurement from the Fermi level is higher by that level's height over the edge. An IAO charge is an atom's charge in our DFT code's intrinsic atomic orbitals, in HSE06, without the hole. Atoms keep their numbers in the clean stack. A depth counts from the plane that divides two layers, which an interface's own atoms can lie on either side of. Interface 1 is amorphous In₃GaZn₂O₈ under amorphous Al₂O₃. Interface 2 is amorphous In₃GaZn₂O₈ over amorphous Al₂O₃. Added atoms follow the last. A change is an atom's binding energy with the defect, less its own in the clean stack. Places in Å count from the defect's centre, with z across the layers.", "mean_lines_of_the_clean_stack": [{"line": "O 1s", "layer": "amorphous In₃GaZn₂O₈", "inner_atoms": 47, "of_which_a_hole_counts_in_the_mean": 3, "shift_eV": "the zero", "O 1s binding energy from the valence edge of amorphous In₃GaZn₂O₈, eV": {"HSE06": 527.79, "r²SCAN": 528.61, "PBEsol": 528.94}, "standard_deviation_of_their_initial_state_shifts_in_PBEsol_eV": 0.36, "slope_of_the_layer's_initial_state_shifts_along_z_in_PBEsol_eV_per_nm": 0.07, "part of the line that is screening by the other layers, in the continuum model, eV": 0.03}, {"line": "O 1s", "layer": "amorphous Al₂O₃", "inner_atoms": 37, "of_which_a_hole_counts_in_the_mean": 3, "shift_eV": "the zero", "standard_deviation_of_their_initial_state_shifts_in_PBEsol_eV": 0.4, "slope_of_the_layer's_initial_state_shifts_along_z_in_PBEsol_eV_per_nm": 0.36, "part of the line that is screening by the other layers, in the continuum model, eV": -0.06}], "the_same_atoms_in_the_clean_stack": [{"atom": "O195", "place": "6.3 Å into the amorphous In₃GaZn₂O₈ from interface 2", "bonds_angstrom": {"Zn50": 1.931, "In24": 2.022, "In34": 2.105}, "bond_angles_degrees": [102, 119, 137], "iao_charge": -0.98, "O 1s shift, eV": {"HSE06": -0.43, "r²SCAN": -0.4, "PBEsol": -0.4}, "parts_of_PBEsol's_shift_eV": {"initial_state": -0.38, "final_state": -0.02}}, {"atom": "O110", "place": "6.7 Å into the amorphous In₃GaZn₂O₈ from interface 1", "bonds_angstrom": {"In21": 2.073, "In38": 2.084, "In29": 2.146}, "bond_angles_degrees": [99, 116, 134], "iao_charge": -0.83, "O 1s shift, eV": {"HSE06": -0.28, "r²SCAN": -0.28, "PBEsol": -0.32}, "parts_of_PBEsol's_shift_eV": {"initial_state": -0.24, "final_state": -0.08}}], "with_the_defect": [{"charge": "+2", "net_spin_moment_mu_B": 0, "Fermi levels at which our DFT code's HSE06 has it lowest of the charges that stayed at the defect, in eV over the valence edge of amorphous In₃GaZn₂O₈ where that layer comes nearest, in a gap of 2.26 eV": [0.0, 2.26], "place": "7.1 Å into the amorphous In₃GaZn₂O₈ from interface 1", "new_bonds_angstrom": {"O64–Sn271": 2.03, "O104–Sn271": 2.11, "O110–Sn271": 2.11, "Al170–O222": 2.26, "O195–H272": 1.01, "O245–Sn271": 2.11, "O261–Sn271": 2.03, "O263–Sn271": 2.11}, "broken_bonds_angstrom": {"O97–Al187": 2.5, "Al165–O222": 2.74}, "atoms_with_a_hole": [{"atom": "Sn271", "which": "added", "place": "6.6 Å into the amorphous In₃GaZn₂O₈ from interface 1", "bonds_angstrom": {"O64": 2.031, "O261": 2.031, "O104": 2.106, "O110": 2.107, "O263": 2.108, "O245": 2.115}, "iao_charge": 1.71, "Sn 3d₅/₂ binding energy from the valence edge of amorphous In₃GaZn₂O₈, eV": {"HSE06": 484.72, "r²SCAN": 485.29, "PBEsol": 485.38}}, {"atom": "O195", "which": "bonded to the added H", "place": "6.6 Å into the amorphous In₃GaZn₂O₈ from interface 2", "bonds_angstrom": {"H272": 1.006, "Zn50": 2.021, "In24": 2.122, "In34": 2.406}, "iao_charge": -0.86, "O 1s shift, eV": {"HSE06": 1.99, "r²SCAN": 1.94, "PBEsol": 1.72}, "parts_of_PBEsol's_shift_eV": {"initial_state": 1.19, "final_state": 0.53}, "change_eV": {"HSE06": 2.42, "r²SCAN": 2.35, "PBEsol": 2.11}, "parts_of_PBEsol's_change_eV": {"initial_state": 1.57, "final_state": 0.54}}, {"atom": "O110", "which": "bonded to the added Sn", "place": "6.7 Å into the amorphous In₃GaZn₂O₈ from interface 1", "bonds_angstrom": {"Sn271": 2.107, "In21": 2.153, "In38": 2.219}, "bond_angles_degrees": [98, 117, 130], "iao_charge": -0.83, "O 1s shift, eV": {"HSE06": 0.79, "r²SCAN": 0.76, "PBEsol": 0.64}, "parts_of_PBEsol's_shift_eV": {"initial_state": 0.71, "final_state": -0.07}, "change_eV": {"HSE06": 1.07, "r²SCAN": 1.04, "PBEsol": 0.96}, "parts_of_PBEsol's_change_eV": {"initial_state": 0.94, "final_state": 0.02}}], "near_atoms_angstrom": {"O110": [0.82, -0.54, 0.41], "H272": [-0.12, -1.45, -0.51], "Sn271": [0.12, 1.45, 0.51], "O263": [-1.9, 1.01, 0.1], "O195": [-0.78, -2.06, -0.96], "O64": [0.09, 2.08, -1.42], "O104": [-0.19, 0.9, 2.52], "In38": [0.25, -1.15, 2.46], "In24": [-2.52, -1.01, -0.33], "O132": [-1.92, -1.24, 1.73], "In21": [2.64, -0.89, -0.7], "O261": [2.0, 2.14, 0.83], "Zn60": [-1.95, 2.2, -1.51], "O231": [-0.13, -0.43, -3.29], "In10": [-2.37, 0.78, 2.41], "O245": [-0.34, 3.34, 1.34], "Zn50": [-0.42, -3.89, -0.19], "In34": [0.23, -2.44, -3.11], "O243": [0.48, -4.24, -1.88]}, "PBEsol's initial-state changes of the near atoms' lines, with no hole, eV": {"O110 1s": 0.94, "O263 1s": 0.66, "O195 1s": 1.57, "O64 1s": 0.62, "O104 1s": 0.77, "In38 3d": 0.65, "In24 3d": 0.78, "O132 1s": 0.46, "In21 3d": 0.48, "O261 1s": 0.66, "Zn60 2p": 0.53, "O231 1s": 0.51, "In10 3d": 0.51, "O245 1s": 0.61, "Zn50 2p": 0.6, "In34 3d": 0.71, "O243 1s": 0.68}}], "agreement_of_the_functionals_on_the_changes": {"margin": 0.1, "all methods": {"on_each_atom's_sign": {"agree": 2, "disagree": 0}, "on_each_pair's_order": {"agree": 1, "disagree": 0}}, "r²SCAN against HSE06": {"on_each_atom's_sign": {"agree": 2, "disagree": 0}, "on_each_pair's_order": {"agree": 1, "disagree": 0}, "mean_difference": -0.05, "mean_absolute_difference_as_percent_of_the_mean_size": 2.9, "mean_absolute_difference_in_changes_between_atoms_as_percent_of_their_mean_size": 3.0}, "PBEsol against HSE06": {"on_each_atom's_sign": {"agree": 2, "disagree": 0}, "on_each_pair's_order": {"agree": 1, "disagree": 0}, "mean_difference": -0.21, "mean_absolute_difference_as_percent_of_the_mean_size": 12.0, "mean_absolute_difference_in_changes_between_atoms_as_percent_of_their_mean_size": 14.8}}, "median minutes for one hole on 32 CPUs, with each functional starting from the last one's orbitals": {"PBEsol": 5.6, "r²SCAN": 5.9, "HSE06": 54.1}, "run_times": ["single points of the ground state in VASP, in PBEsol, then r²SCAN, then HSE06, 2 runs (270 to 271 atoms): 4,854 to 5,388 s each on 32 vCPUs (AMD EPYC, Intel Xeon).", "single points with a core hole in VASP, in PBEsol, then r²SCAN, then HSE06, 10 runs (270 to 271 atoms): 2,311 to 4,992 s each on 32 vCPUs (AMD EPYC, Intel Xeon)."]}